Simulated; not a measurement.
{"formula": "KAgBeBr4", "space_group": "P2_1/m", "property": "effective masses", "method": {"name": "r²SCAN+rVV10 without spin–orbit coupling or phonons, as the bare bands' conductivity masses, averaged over each edge's carriers at 300 K", "program": "The DFT code and BoltzTraP2 26.3.1", "known_error": "We have no test on bands as narrow as its holes', whose masses depend strongly on the functional, and whose real carriers often hop as small polarons, while in our tests the electrons' masses of 12 semiconductors were 8% off HSE06's."}, "notes": ["A carrier's mass is the harmonic mean over directions.", "The distance to the next band is the least at one k-point, among the states within 0.1 eV of the edge.", "Coordinates of k are in the reciprocal axes of the conventional cell.", "The remaining notes are on the crystal's structure and ground state.", "r²SCAN+rVV10 puts Cu's and Ag's filled d levels too high, so such a compound's gap is typically 1 to 2 eV too narrow, and can close."], "values": {"electron_mass_mₑ": 0.39, "electron_masses_by_direction_mₑ": {"along b": 0.36, "at 12° from a": 0.37, "at 12° from the normal to the ab plane": 0.44}, "electron_density_of_states_mass_mₑ": 0.38, "effective_density_of_conduction_states_at_300_K_per_cm3": 5.9e+18, "conduction_bottom_at": "Γ", "distance_to_the_next_conduction_band_eV": 0.63, "hole_mass_mₑ": 8.8, "hole_masses_by_direction_mₑ": {"along b": 4.9, "at 2° from [101]": 11, "at 15° from [10−1]": 21}, "hole_density_of_states_mass_mₑ": 12, "effective_density_of_valence_states_at_300_K_per_cm3": 9.9e+20, "valence_top_at": "zone-boundary point k = (0.5, 0, −0.5)", "distance_to_the_next_valence_band_eV": 0.0}, "structure": {"cell": {"a": 6.481, "b": 7.138, "c": 8.536, "beta": 107.21}, "sites": [["K", "2e", 0.2444, 0.25, 0.4327], ["Ag", "2e", 0.2807, 0.25, 0.9507], ["Be", "2e", 0.7078, 0.25, 0.8139], ["Br", "2e", 0.8824, 0.25, 0.6307], ["Br", "2e", 0.9289, 0.25, 0.0608], ["Br", "4f", 0.4893, 0.0069, 0.7751]], "relaxed_in": "r²SCAN+rVV10", "starting_structure": "a calculated one from the Alexandria database"}, "ground_state": {"method": "r²SCAN+rVV10", "program": "dft", "energy_above_hull_meV_per_atom": 21, "magnetic_order": "none"}, "run_times": {"this_property": ["r²SCAN+rVV10 single point with band energies, 6 runs (14 atoms, 24 k-points): from 11 s (bands at 48 k-points) to 34 s (bands at 320 k-points) on 16 vCPUs, summing to 1.8 min.", "BoltzTraP2, band interpolation and Boltzmann transport (14 atoms, 7 bands, 593 irreducible k-points): 28 s on 4 vCPUs (AMD EPYC).", "Together these used 31 vCPU-minutes."]}}